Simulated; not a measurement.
{"formula": "HfNi7", "space_group": "Fm-3m", "property": "magnetic ground state among collinear orders", "method": {"name": "r²SCAN", "program": "dft", "known_error": "On metals of V to Ni other than oxides and halides in our tests, it told rightly whether a magnet has a net moment or is an antiferromagnet in 82 of 96, made strong magnets' net moments 14% too large on average, and gave moments to 13 of 22 that have no magnetic order. Its competing phases and elements may have used any of our builds. Put on one zero, their energies agreed within 0.13 meV per atom in nine of ten, but about one magnetic run in fifty ended in another state."}, "notes": ["The moments are spins alone, and a site's is that within a sphere whose radius is about 0.4 of its atom's shortest bond.", "A label such as Ni1 counts that element's sites, in the structure's order.", "The values with spin–orbit coupling rest on a further run, with no atom moved and the spins started along c. All the others leave it out.", "Moments that are too large can reverse the polarisation's sign, as they do in iron.", "In our tests r²SCAN made most magnetic metals' net moments too large, a few by over half. A weak moment can be several times too large, and even a large one may not be real."], "caution": "Some of these results are doubtful; see the notes after them.", "structure": {"cell": {"a": 7.192}, "sites": [["Hf", "4a", 0, 0, 0], ["Ni", "4b", 0.5, 0.5, 0.5], ["Ni", "24d", 0, 0.25, 0.25]], "relaxed_in": "r²SCAN", "starting_structure": "a calculated one from the Alexandria database"}, "values": {"magnetic_order": "ferromagnetic", "kind_of_order_is_decided_in_this_method": true, "net_moment_μB_per_formula_unit": 3.16, "magnetisation_T": 0.4, "site_moments_μB": {"Hf": -0.06, "Ni1": 1.03, "Ni2": 0.42}, "spin_polarisation_at_fermi_level_percent": -78, "with_spin_orbit": {"sizes_of_spin_moments_μB": {"Ni": {"from": 0.4, "to": 1.0}}, "net_spin_moment_μB_per_formula_unit": 3.02}, "without_it_on_the_same_k_points": {"sizes_of_spin_moments_μB": {"Ni": {"from": 0.4, "to": 1.01}}, "net_spin_moment_μB_per_formula_unit": 3.03}, "list_of_orders": [{"order": "parallel spins", "energy_meV_per_magnetic_atom": 0}, {"order": "spins opposed in half of the Ni1–Ni2 pairs at 4.40 Å (0.4 to 0.8 μB on only 4/7 of the Ni)", "energy_meV_per_magnetic_atom": 156}, {"order": "spins opposed in 1/3 of the Ni2–Ni2 pairs at 3.60 Å and all of the Ni1–Ni2 pairs at 4.40 Å (0.2 to 0.8 μB on only 3/7 of the Ni)", "energy_meV_per_magnetic_atom": 195}]}, "ground_state": {"method": "r²SCAN", "program": "dft", "energy_above_hull_meV_per_atom": 127}, "notes_on_the_results": {"notes": ["By their coarse meshes of k-points, the list's energies can be several meV off.", "The polarisation is averaged over about 0.1 eV, and is negative since it favours the minority spin.", "This is the lowest state found from 11 collinear starts. The list's distances and energies, per magnetic atom, are from rougher runs with fewer k-points, on the structure relaxed from parallel spins. With the two compared states relaxed and with the full k-points, the best other state lies 152 meV per magnetic atom higher. The list leaves out the state without moments, which lies at +220. The atoms that count as magnetic here are 1/7 of the Ni."]}}